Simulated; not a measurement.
{"formula": "La4MgCo", "space_group": "F-43m", "property": "plasma frequency and Fermi velocity", "method": {"name": "r²SCAN", "program": "The DFT code and BoltzTraP2 26.3.1", "known_error": "In our tests on 28 metals, its plasma frequencies missed the measured ones by 13% in the median and were mostly too high, most of all in the magnets Fe and FeSn, at 1.7 and 2.6 times the measured."}, "notes": ["BoltzTraP2 interpolated the bands from 195 irreducible k-points. The sums over the Fermi surface are at 300 K, without spin–orbit coupling. The plasma frequency is Drude's, unscreened. All electrons are taken to have one mean free path λ, which isn't calculated. Correlations that make electrons heavier are left out.", "The remaining notes are on the crystal's structure and ground state.", "r²SCAN puts the magnetic metals Cr, Fe and Co too low in energy beside many of their compounds, so one that has been made can seem unstable, most of all where that element is among its competing phases."], "values": {"plasma_frequency_eV": 1.36, "rms_fermi_velocity_1e5_m_per_s": 1.5, "resistivity_times_mean_free_path_1e-16_ohm_m2": 42.5}, "structure": {"cell": {"a": 14.185}, "sites": [["La", "16e", 0.0933, 0.0933, 0.0933], ["La", "24f", 0.3089, 0, 0], ["La", "24g", 0.5624, 0.25, 0.25], ["Mg", "16e", 0.3275, 0.3275, 0.3275], ["Co", "16e", 0.8898, 0.8898, 0.8898]], "relaxed_in": "r²SCAN", "starting_structure": "a calculated one from the Materials Project"}, "ground_state": {"method": "r²SCAN", "program": "dft", "energy_above_hull_meV_per_atom": 19, "magnetic_order": "none"}, "run_times": {"this_property": ["r²SCAN single point with band energies, 9 runs (24 atoms, 4×4×4 k-mesh): from 21 s (bands at 10 k-points) to 3.7 min (bands at 320 k-points) on 16 vCPUs (AMD EPYC), summing to 20 min.", "BoltzTraP2, band interpolation and Boltzmann transport, 5 runs (24 atoms): from 3 s (18 bands, 10 irreducible k-points) to 6 s (19 bands, 195 irreducible k-points) on 4 vCPUs, summing to 22 s.", "Together these used 5.3 vCPU-hours."]}}